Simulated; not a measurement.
{"formula": "RuI2Cl", "space_group": "Amm2", "property": "Bader charges", "method": {"name": "r²SCAN+rVV10, with Bader's analysis of the density", "program": "our DFT code", "known_error": "In our tests on over 100 crystals, our DFT code's and VASP's mean charges of an element differed by 0.01 e in the median, and by about 0.3 e at most, in perchlorates, where our DFT code's match a calculation with all the electrons."}, "notes": ["Sites are numbered by element in the order of the structure's list, and are given only where an element's atoms differ by 0.05 e or more.", "A Bader charge is not an oxidation state: in a salt it's usually smaller, and in an alloy it also counts how the atoms share the space.", "Our own script averages the atoms' charges, and gives any maximum of the density on a bond between two like atoms of a non-metal or metalloid to those atoms.", "Electrons between the atoms, as in an electride, count as an atom's unless the density has a maximum there.", "The values leave out spin–orbit coupling."], "caution": "The crystal's structure or ground state is in some doubt; see the notes after the results.", "values": {"mean_charges_e": {"Ru": 0.67, "I": -0.12, "Cl": -0.44}, "charges_of_unlike_sites_e": {"I1": -0.16, "I2": -0.06, "I3": -0.12}, "mean_basin_volumes_Å3": {"Ru": 14.7, "I": 38.5, "Cl": 28.4}}, "structure": {"cell": {"a": 6.002, "b": 11.639, "c": 6.878}, "sites": [["Ru", "4c", 0.2788, 0, 0], ["I", "2a", 0, 0, 0.3117], ["I", "2b", 0.5, 0, 0.6669], ["I", "4d", 0, 0.1583, 0.8526], ["Cl", "4e", 0.5, 0.1463, 0.1429]], "relaxed_in": "r²SCAN+rVV10", "starting_structure": "a calculated one from the Open Quantum Materials Database"}, "ground_state": {"method": "r²SCAN+rVV10", "program": "our DFT code", "energy_above_hull_meV_per_atom": 17, "magnetic_order": "none"}, "notes_on_the_results": {"notes": ["The remaining notes are on the crystal's structure and ground state.", "The ground state's bands, in r²SCAN+rVV10, touch or overlap only slightly, and that functional can close a real gap.", "Spin–orbit coupling takes the ground state's density of states at the Fermi level from 0.11 to 0.06 per eV per atom."]}, "run_times": {"this_property": ["Our DFT code, r²SCAN+rVV10 single point with Bader charges (8 atoms, 360 k-points): 74 s on 4 vCPUs (Intel Xeon)."]}}